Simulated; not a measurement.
{"title": "SiH₃* → SiH* + H₂(g), at the two atoms of one dimer (Ge–SiH₃ and Ge–H) on otherwise H-covered Ge(001)-2×1", "sort": "elimination from an adsorbed fragment", "process": "epitaxy on Ge from the vapour, or its doping, pretreatment or contamination", "equation": "SiH₃* → SiH* + H₂(g)", "surface": "H-covered Ge(001)-2×1: rows of dimers, eight to a cell. Each dangling bond bears H, except at the reacting site. The site is the two atoms of one dimer (Ge and Ge), of which the first bears SiH₃ and the second H. In the equation, * marks a group on the surface.", "series": [{"series": "elimination from an adsorbed fragment, as the reaction changes (crystal: Ge; face: (001)-2×1; cover of the other sites: H; site: the two atoms of one dimer)", "what_changes": "the reaction", "here": "SiH₃* → SiH* + H₂(g), at the two atoms of one dimer (Ge–SiH₃ and Ge–H)"}, {"series": "elimination from an adsorbed fragment, as the crystal changes (reaction: SiH₃* → SiH* + H₂(g); face: (001)-2×1; cover of the other sites: H; site: the two atoms of one dimer)", "what_changes": "the crystal", "here": "Ge, at the two atoms of one dimer (Ge–SiH₃ and Ge–H)"}, {"series": "elimination from an adsorbed fragment, as the face changes (reaction: SiH₃* → SiH* + H₂(g); crystal: Ge; cover of the other sites: H)", "what_changes": "the face", "here": "(001)-2×1, at the two atoms of one dimer (Ge–SiH₃ and Ge–H)"}], "method": {"slab": "The slab has 7 atomic layers, and was built at the bulk's r²SCAN+rVV10 lattice constants. Its lowest two layers are held, as is the underside's ending of H. The top's reconstruction and cover were chosen, and weren't tested against others. For this record DFT relaxed all but the 64 held atoms of the slab's 163 (Ge₁₁₂SiH₅₀), in a periodic cell of 16.00 by 16.00 Å at 90° (2.56 nm²) that is 25 Å high.", "dft": "Plane-wave PAW DFT in our DFT code, with a cutoff of 510 eV (around which the plane waves fade out), the single k-point (0.25, 0.25), Gaussian smearing of 0.02 eV and a dipole correction. Each gas is one molecule in a box, at the same cutoff. Structures were converged on r²SCAN+rVV10's own forces, to 0.03 eV/Å unless a doubt says otherwise, by our optimiser, in which a learned potential only chooses the next point. Each energy is then a single point with a search for lower electronic states, magnetic ones included. The values in HSE06-D3(BJ), rev-vdW-DF2, RPBE and ωB97M-V are such single points on r²SCAN+rVV10's structures, and not those methods' own minima or saddles. RPBE has no dispersion term, so can put a state that dispersion binds, as it does a large adsorbed molecule, far too high.", "search": "Paths were searched with the potential PET-MAD (PET-MAD-S 1.6, learned from r²SCAN without spin), with D3(BJ) added. From 3 choices of reacting atoms it relaxed 112 poses with the bonds half made, tried to climb from 16 of them to saddles, and drove the bonds from 10 other starts, and found 22 paths, repeats included. 5 of the lowest paths were then tried in DFT. The record gives one that runs downhill from the gas if there is one, and otherwise the lowest, preferring those without side reactions. Each saddle has a negative curvature in DFT, and was followed down on both sides. A lower path, or another reaction altogether, may exist.", "clusters": "A value “on a cluster” is the slab's in ωB97M-V, plus the named method's less ωB97M-V's on H12Ge4Si, which is cut from each structure around the reacting atoms, with H on its 8 cut bonds. A gas is its own cluster. Those runs are our DFT code's, all-electron and scalar-relativistic, with the functionals in x2c-TZVPPall with added diffuse functions, and with no counterpoise correction. CCSD(T) is on restricted Hartree–Fock orbitals, with a frozen core and frozen natural orbitals, in x2c-TZVPPall, and MP2 adds the step to x2c-QZVPPall with diffuse functions, without extrapolating. Whatever the cluster leaves out, such as most of a molecule's binding by dispersion, stays the hybrid's. As a test of the cut, the change from r²SCAN+rVV10 to ωB97M-V in the barrier differs by 0.00 eV between cluster and slab, or 0% of that value.", "zero_point_terms": "They are harmonic, from the vibrations of 7 atoms at and around the reacting bonds, with all the others held. Each is for r²SCAN+rVV10's own states, and needn't suit a method whose value is between others.", "warnings": "The optimiser's points go through the program's interface for dynamics, which can warn of a trajectory's energy whenever the search jumps to an unrelated structure. A real change of electronic state at a given structure shows against its single point, and is then listed as a doubt."}, "known_errors": ["This sort of step hasn't been checked against measurements. Where 17 of our saddles' energies from the gas were set against experiments, mostly for small molecules on silicon and metals, r²SCAN+rVV10 was off by 0.38 eV on average (70% of their mean size), and too low in 16. On the same structures the error was 0.30 eV (55%) in rev-vdW-DF2, 0.28 eV (51%) in RPBE.", "In 94 random steps of this kind, a second search with two to four times the tries found a path more than 0.1 eV lower, or one with no barrier, in 6, where barriers averaged 1.0 eV. Six slower ones hadn't ended, and neither search can find a mechanism that wasn't among its routes.", "On our structures, mostly of non-metals, VASP's single points repeated 133 of r²SCAN+rVV10's barriers to 0.008 eV on average (1% of their mean size), and 159 reaction energies to 0.012 eV (1%). A finer k-mesh moved such values by under 0.01 eV on average (under 1%), and by 0.17 eV at most.", "Energies are electronic ones, extrapolated to no smearing, with no zero-point, thermal or entropy terms and no spin–orbit coupling. They hold for this slab and coverage, and the slab's size wasn't varied for this case."], "reacting_bonds": {"site_and_mechanism": "the group's H leaves with one of its own H atoms", "bonds_to_form": ["H162–H161"], "bonds_to_break": ["Si160–H162", "Si160–H161"]}, "outcome": "Two saddles were found on the path.", "values": [{"quantity": "barrier", "definition": "The energy of saddle 1 less that of the surface before the step. It's the path's largest rise from a minimum to a later saddle.", "eV": {"r²SCAN+rVV10": 2.15, "CCSD(T) on a cluster": 2.33, "HSE06-D3(BJ)": 2.18, "rev-vdW-DF2": 2.04, "RPBE": 2.11, "ωB97M-V": 2.27}, "agreement": "The slab's 4 methods with dispersion span 0.23 eV, or 11% of r²SCAN+rVV10's value.", "zero_point_term_to_add_eV": {"r²SCAN+rVV10": -0.11}}, {"quantity": "reverse barrier", "definition": "The energy of saddle 1 less that of the path's end. It's the largest such rise on the way back from the path's end.", "eV": {"r²SCAN+rVV10": 0.18, "CCSD(T) on a cluster": 0.29, "HSE06-D3(BJ)": 0.23, "rev-vdW-DF2": 0.33, "RPBE": 0.37, "ωB97M-V": 0.24}, "agreement": "The slab's 4 methods with dispersion span 0.15 eV, or 83% of r²SCAN+rVV10's value.", "zero_point_term_to_add_eV": {"r²SCAN+rVV10": 0.04}}, {"quantity": "reaction energy", "definition": "The energy of the products apart less that of the surface before the step. It's negative where the step releases energy. The surface after was relaxed from this path's end, and may not be in its lowest form.", "eV": {"r²SCAN+rVV10": 2.01, "CCSD(T) on a cluster": 2.09, "HSE06-D3(BJ)": 2.02, "rev-vdW-DF2": 1.75, "RPBE": 1.73, "ωB97M-V": 2.1}, "agreement": "The slab's 4 methods with dispersion agree on the sign, and span 0.35 eV, or 17% of r²SCAN+rVV10's value. RPBE, without dispersion, has the same sign as r²SCAN+rVV10.", "zero_point_term_to_add_eV": {"r²SCAN+rVV10": -0.18}}, {"quantity": "reaction energy before anything leaves", "definition": "The energy of the path's end less that of the surface before the step.", "eV": {"r²SCAN+rVV10": 1.97, "CCSD(T) on a cluster": 2.04, "HSE06-D3(BJ)": 1.95, "rev-vdW-DF2": 1.71, "RPBE": 1.74, "ωB97M-V": 2.03}, "agreement": "The slab's 4 methods with dispersion agree on the sign, and span 0.32 eV, or 16% of r²SCAN+rVV10's value. RPBE, without dispersion, has the same sign as r²SCAN+rVV10.", "zero_point_term_to_add_eV": {"r²SCAN+rVV10": -0.15}}, {"quantity": "desorption energy of what leaves", "definition": "The energy of the products apart less that of the path's end. It includes the surface's relaxation afterwards, and no barrier to it was searched for.", "eV": {"r²SCAN+rVV10": 0.04, "CCSD(T) on a cluster": 0.05, "HSE06-D3(BJ)": 0.07, "rev-vdW-DF2": 0.04, "RPBE": -0.01, "ωB97M-V": 0.06}, "agreement": "The slab's 4 methods with dispersion agree on the sign, and span 0.03 eV.", "zero_point_term_to_add_eV": {"r²SCAN+rVV10": -0.04}}], "rate_constants": {"about": "log₁₀ of rates in s⁻¹ over one saddle at one site, by harmonic transition-state theory. Each takes its method's energies, and r²SCAN+rVV10's quantum vibrations of the atoms that the zero-point terms cover, with those under 50 cm⁻¹ raised to that. The spread is that of the methods with dispersion. It isn't the whole error, since tunnelling, other paths, anharmonic motion and the other atoms' entropy are left out. None is given where a barrier is too low for the theory, or from a molecule that the method binds by under 3kT. They haven't been checked against measurements, and aren't rates of growth or etching.", "tables": [{"of": "From the surface before the step over saddle 1.", "rates": [{"celsius": 300, "log10_per_second": {"r²SCAN+rVV10": -4.8, "CCSD(T) on a cluster": -6.4, "HSE06-D3(BJ)": -5.1, "rev-vdW-DF2": -3.9, "RPBE": -4.5, "ωB97M-V": -5.9}, "spread_in_decades": 2.5}, {"celsius": 400, "log10_per_second": {"r²SCAN+rVV10": -2.1, "CCSD(T) on a cluster": -3.5, "HSE06-D3(BJ)": -2.4, "rev-vdW-DF2": -1.3, "RPBE": -1.8, "ωB97M-V": -3.0}, "spread_in_decades": 2.2}, {"celsius": 500, "log10_per_second": {"r²SCAN+rVV10": -0.1, "CCSD(T) on a cluster": -1.3, "HSE06-D3(BJ)": -0.3, "rev-vdW-DF2": 0.6, "RPBE": 0.2, "ωB97M-V": -0.9}, "spread_in_decades": 1.9}]}]}, "states": {"about": "All of these are r²SCAN+rVV10's, unless a key names another method. An atom's number is its place in the cell, and a bonded neighbour is any atom within about 1.3 times the sum of the covalent radii, which at a saddle can be a mere contact. Energies count from the surface before the step, with any arriving gas far away. An imaginary wavenumber is from DFT's curvature along a direction that the optimiser's model gave, so its size is a lower limit. Stiff vibrations are the harmonic ones above 1300 cm⁻¹, of the atoms around the reacting bonds alone. Bader's charges are left out where their basins were doubtful, and on a slab with covalent bonds between like atoms, where their signs can mislead. Löwdin's are on another scale, and are too positive by the electrons that their orbitals miss, as their mean shows. A slab's gap and edges are those of the whole thin slab at its k-points, surface states and underside included, so they aren't the material's own. Those points omit Γ, so they can overstate even the slab's gap, and serve only to compare states. Where a molecule has no bound empty level, its LUMO is a state of its box. The dipole is the whole cell's, and is positive where its positive end is on top.", "in_order": [{"state": "the surface before the step", "is": "a minimum", "energy_eV": 0.0, "lengths_Å": {"H162–H161": 2.42, "Si160–H162": 1.48, "Si160–H161": 1.49}, "stiff_vibrations_per_cm": [2042, 2202, 2215, 2217], "bonded_neighbours_Å": {"Si160": "H163 1.48, H162 1.48, H161 1.49, Ge11 2.37", "H161": "Si160 1.49", "H162": "Si160 1.48"}, "loewdin_charges_e": {"Si160": 0.44, "H161": -0.07, "H162": -0.07, "mean of all atoms": 0.03}, "gap_eV": {"r²SCAN+rVV10": 1.78, "HSE06-D3(BJ)": 2.17}, "band_edges_from_the_vacuum_eV": {"r²SCAN+rVV10": {"highest_filled": -5.11, "lowest_empty": -3.33}, "HSE06-D3(BJ)": {"highest_filled": -5.29, "lowest_empty": -3.12}}, "dipole_e_Å": 0.2}, {"state": "the path's start", "is": "a minimum", "energy_eV": 0.0, "lengths_Å": {"H162–H161": 2.42, "Si160–H162": 1.48, "Si160–H161": 1.49}}, {"state": "saddle 1", "is": "a saddle", "energy_eV": 2.15, "lengths_Å": {"H162–H161": 1.1, "Si160–H162": 1.55, "Si160–H161": 1.64}, "angles_deg": {"Si160–H162–H161": 75, "Si160–H161–H162": 65}, "imaginary_wavenumber_per_cm": 927, "stiff_vibrations_per_cm": [1703, 2016, 2042, 2143], "bonded_neighbours_Å": {"Si160": "H163 1.50, H162 1.55, H161 1.64, Ge11 2.40", "H161": "Si160 1.64", "H162": "Si160 1.55"}, "loewdin_charges_e": {"Si160": 0.09, "H161": 0.1, "H162": 0.07, "mean of all atoms": 0.03}, "gap_eV": {"r²SCAN+rVV10": 1.76, "HSE06-D3(BJ)": 2.15}, "dipole_e_Å": 0.18}, {"state": "intermediate 1", "is": "a minimum", "energy_eV": 2.06, "lengths_Å": {"H162–H161": 0.84, "Si160–H162": 1.72, "Si160–H161": 1.8}}, {"state": "saddle 2", "is": "a saddle", "energy_eV": 2.12, "lengths_Å": {"H162–H161": 0.77, "Si160–H162": 2.03, "Si160–H161": 2.15}, "angles_deg": {"Si160–H162–H161": 88, "Si160–H161–H162": 71}, "imaginary_wavenumber_per_cm": 90, "stiff_vibrations_per_cm": [1958, 2040, 3895], "bonded_neighbours_Å": {"Si160": "H163 1.52, Ge11 2.38", "H161": "H162 0.77", "H162": "H161 0.77"}, "loewdin_charges_e": {"Si160": 0.12, "H161": 0.12, "H162": 0.08, "mean of all atoms": 0.03}, "gap_eV": {"r²SCAN+rVV10": 1.79, "HSE06-D3(BJ)": 2.18}, "dipole_e_Å": 0.26}, {"state": "the path's end", "is": "a minimum", "energy_eV": 1.97, "lengths_Å": {"H162–H161": 0.74, "Si160–H162": 3.24, "Si160–H161": 3.3}, "stiff_vibrations_per_cm": [1377, 2015, 4404], "bonded_neighbours_Å": {"Si160": "H163 1.52, H159 1.75, Ge11 2.44, Ge12 2.76", "H161": "H162 0.74", "H162": "H161 0.74"}, "loewdin_charges_e": {"Si160": 0.11, "H161": 0.04, "H162": 0.04, "mean of all atoms": 0.03}, "gap_eV": {"r²SCAN+rVV10": 1.72, "HSE06-D3(BJ)": 2.12}, "dipole_e_Å": 0.08, "other_bonds_since_the_reactants": "Ge12–Si160 and H159–Si160 formed"}, {"state": "the surface after the step", "is": "a minimum", "stiff_vibrations_per_cm": [1370, 2005], "bonded_neighbours_Å": {"Si160": "H163 1.53, H159 1.75, Ge11 2.44, Ge12 2.76"}, "loewdin_charges_e": {"Si160": 0.11, "mean of all atoms": 0.03}, "gap_eV": {"r²SCAN+rVV10": 1.71, "HSE06-D3(BJ)": 2.11}, "band_edges_from_the_vacuum_eV": {"r²SCAN+rVV10": {"highest_filled": -5.12, "lowest_empty": -3.41}, "HSE06-D3(BJ)": {"highest_filled": -5.31, "lowest_empty": -3.2}}, "dipole_e_Å": 0.07, "other_bonds_since_the_reactants": "Ge12–Si160 and H159–Si160 formed"}, {"state": "the leaving gas", "is": "a molecule of H₂", "lengths_Å": {"H162–H161": 0.74}, "stiff_vibrations_per_cm": [4430], "bonded_neighbours_Å": {"H161": "H162 0.74", "H162": "H161 0.74"}, "loewdin_charges_e": {"H161": 0.04, "H162": 0.04, "mean of all atoms": 0.04}, "homo_lumo_gap_eV": {"r²SCAN+rVV10": 10.91, "HSE06-D3(BJ)": 11.49}}]}, "structures": {"about": "Positions in Å of the reacting groups and the atoms that hold them, with the vacuum along +z. The slab is periodic in its plane, so two bonded atoms may be printed a cell apart. The minima and saddles are r²SCAN+rVV10's.", "the path's start": "Ge11 8.75 8.00 15.35; Ge12 11.24 8.00 15.33; H159 11.78 8.00 16.77; Si160 7.82 8.01 17.54; H161 6.34 8.04 17.42; H162 8.23 6.79 18.28; H163 8.27 9.21 18.29", "saddle 1": "Ge11 8.71 8.00 15.35; Ge12 11.22 8.00 15.34; H159 11.76 8.00 16.78; Si160 7.87 7.79 17.58; H161 6.51 7.81 16.65; H162 6.54 7.01 17.40; H163 7.35 9.13 18.02", "saddle 2": "Ge11 8.68 8.00 15.38; Ge12 11.22 8.00 15.28; H159 11.74 8.00 16.75; Si160 9.19 7.83 17.69; H161 7.26 8.71 18.09; H162 7.40 8.15 18.61; H163 9.42 9.33 17.80", "the path's end": "Ge11 8.63 7.99 15.41; Ge12 11.11 8.01 15.11; H159 11.39 7.84 16.78; Si160 9.81 7.94 17.54; H161 7.03 9.44 18.48; H162 7.08 8.91 19.00; H163 9.93 9.46 17.47"}, "run_times": ["relaxations with the learned potential PET-MAD and D3(BJ) (163 atoms): 36 s on 8 vCPUs (AMD EPYC).", "search for the step's paths with the learned potential PET-MAD and D3(BJ) (163 atoms): 5,574 s on 16 vCPUs (AMD EPYC).", "r²SCAN+rVV10 relaxation in our DFT code, with the learned potential PET-MAD choosing the steps, 2 runs (161 to 163 atoms): 153 to 155 s each on 16 vCPUs (AMD EPYC).", "r²SCAN+rVV10 single point in our DFT code, with a search for lower electronic states, 8 runs (161 to 163 atoms): 313 to 1,022 s each on 16 vCPUs (AMD EPYC, Intel Xeon).", "r²SCAN+rVV10 search for saddles and their ends in our DFT code, with the learned potential PET-MAD choosing the steps (163 atoms): 9,450 s on 16 vCPUs (AMD EPYC).", "r²SCAN+rVV10 relaxation of a molecule in our DFT code, with the learned potential PET-MAD choosing the steps (2 atoms): 21 s on 8 vCPUs (AMD EPYC).", "r²SCAN+rVV10 single point of a molecule in our DFT code, with a search for lower electronic states (2 atoms): 33 s on 8 vCPUs (AMD EPYC).", "rev-vdW-DF2 single point of a molecule in our DFT code, with a search for lower electronic states (2 atoms): 16 s on 8 vCPUs (AMD EPYC).", "RPBE single point of a molecule in our DFT code, with a search for lower electronic states (2 atoms): 9 s on 8 vCPUs (AMD EPYC).", "HSE06-D3(BJ) single point of a molecule in our DFT code, with a search for lower electronic states (2 atoms): 17 s on 8 vCPUs (AMD EPYC).", "ωB97M-V single point of a molecule in our DFT code, with a search for lower electronic states (2 atoms): 53 s on 8 vCPUs (AMD EPYC).", "rev-vdW-DF2 single point in our DFT code, with a search for lower electronic states (163 atoms): 256 s on 16 vCPUs (AMD EPYC).", "RPBE single point in our DFT code, with a search for lower electronic states (163 atoms): 205 s on 16 vCPUs (Intel Xeon).", "HSE06-D3(BJ) single point in our DFT code, with a search for lower electronic states (163 atoms): 39 s on one H200.", "ωB97M-V single point in our DFT code, with a search for lower electronic states (163 atoms): 113 s on one H200.", "rev-vdW-DF2 single points on 4 structures in our DFT code, with a search for lower electronic states (163 atoms): 1,184 s on 16 vCPUs (AMD EPYC).", "RPBE single points on 4 structures in our DFT code, with a search for lower electronic states (163 atoms): 887 s on 16 vCPUs (AMD EPYC).", "HSE06-D3(BJ) single points on 4 structures in our DFT code, with a search for lower electronic states (163 atoms): 168 s on one H200.", "ωB97M-V single points on 4 structures in our DFT code, with a search for lower electronic states (163 atoms): 416 s on one H200.", "r²SCAN+rVV10 force constants by finite differences in our DFT code, 5 runs (161 to 163 atoms): 990 to 1,551 s each on 16 vCPUs (AMD EPYC, Intel Xeon).", "r²SCAN+rVV10 force constants by finite differences in our DFT code (2 atoms): 44 s on 8 vCPUs (AMD EPYC).", "single points of a molecule or a capped cluster in HSE06-D3(BJ), ωB97M-V, r²SCAN+rVV10, in a triple-zeta basis, in our DFT code, 6 runs (2 to 17 atoms): 4 to 22 s each on 8 vCPUs (AMD EPYC, Intel Xeon).", "CCSD(T) of a molecule or a capped cluster in a triple-zeta basis, with MP2 in a quadruple-zeta one, in our DFT code, 5 runs (15 to 17 atoms): 78 to 95 s each on 16 vCPUs (AMD EPYC).", "CCSD(T) of a molecule or a capped cluster in a triple-zeta basis, with MP2 in a quadruple-zeta one, in our DFT code (2 atoms): 7 s on 8 vCPUs (AMD EPYC)."]}